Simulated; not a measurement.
{"formula": "Ca2FeTeO6", "space_group": "P-1", "property": "lattice thermal conductivity", "of": {"temperature_K": 300}, "method": {"name": "harmonic phonons by finite displacements in r²SCAN+U", "program": "Our DFT code for the forces and phonopy 4.13 for the interpolation, with our own scripts for the force constants and sums", "known_error": "In our tests of r²SCAN, 11 of 136 crystals with a measured structure had an imaginary mode, and in 7 crystals whose lowest mode was at 20i to 73i cm⁻¹, VASP's lay within 9 cm⁻¹ of it."}, "notes": ["Wavevectors q are in the reciprocal axes of the conventional cell.", "The values leave out spin–orbit coupling.", "The remaining notes are on the crystal's structure and ground state.", "In our tests on oxides, the gap in r²SCAN with a U missed measured ones by 0.5 eV on average, and was about as often too wide as too narrow.", "r²SCAN+U can choose the wrong magnetic order, or give one to a crystal that really has none."], "caution": "Some of these results are doubtful; see the notes after them.", "values": {"conductivity_W_per_m_K": null}, "structure": {"cell": {"a": 5.531, "b": 5.502, "c": 5.529, "alpha": 118.97, "beta": 91.73, "gamma": 118.85}, "sites": [["Ca", "2i", 0.2704, 0.5022, 0.7416], ["Fe", "1a", 0, 0, 0], ["Te", "1f", 0.5, 0, 0.5], ["O", "2i", 0.1653, 0.538, 0.2834], ["O", "2i", 0.309, 0.1098, 0.3111], ["O", "2i", 0.3334, 0.1224, 0.8023]], "relaxed_in": "r²SCAN+U (U = 2.5 eV on Fe)", "starting_structure": "a calculated one from the Alexandria database"}, "ground_state": {"method": "r²SCAN+U", "program": "our DFT code", "energy_above_hull_meV_per_atom": 56, "magnetic_order": "antiferromagnetic"}, "notes_on_the_results": {"notes": ["No conductivity was calculated, since the Boltzmann equation needs every phonon to be real.", "There are imaginary modes at 1 of the 8 wavevectors that were calculated. The lowest calculated mode is 116i cm⁻¹ at q = (0, 1/2, 0). It has 62% of its kinetic energy on O and 38% on Ca. O moves furthest. So the crystal would distort at 0 K, unless zero-point motion prevents it. Heat can make such a structure stable, which harmonic phonons can't show."]}, "run_times": {"this_property": ["Our DFT code, r²SCAN+U single point, 151 runs (spin-polarised): from 17 s (20 atoms, 108 k-points) to 93 s (40 atoms, 54 k-points) on 16 vCPUs, summing to 2.1 h.", "Our DFT code, PBEsol+U single point, 4 runs (20 atoms, spin-polarised): from 11 s (24 k-points, light settings) to 17 s (36 k-points) on 4 vCPUs (AMD EPYC), summing to 57 s.", "Our DFT code, PBEsol+U single point (20 atoms, 150 k-points, spin-polarised): 17 s on 16 vCPUs (AMD EPYC).", "Our DFT code, PBEsol+U search for the lowest filling of the orbitals, 2 runs (20 atoms, 12 k-points, spin-polarised, light settings): 9 to 11 s each on 4 vCPUs (AMD EPYC).", "Our DFT code, PBEsol+U relaxation (20 atoms, 36 k-points, spin-polarised, 6 steps): 16 s on 16 vCPUs (AMD EPYC).", "Our DFT code, PBEsol+U single point with band energies, 2 runs (20 atoms, 150 k-points, spin-polarised): 18 s (bands at 16 k-points) and 39 s (bands at 147 k-points) on 16 vCPUs (AMD EPYC).", "Our DFT code, PBEsol+U DFPT permittivity and Born charges with their ground state (20 atoms, 96 k-points, further k-points of its own for the field's response, spin-polarised): 3.7 min on 16 vCPUs (AMD EPYC).", "phonopy, phonon spectrum and thermal properties from given force constants (10 atoms): 5 s on 4 vCPUs (AMD EPYC).", "phonopy, phonon density of states from given force constants (10 atoms): 3 s on 4 vCPUs (AMD EPYC).", "Together these used 35 vCPU-hours."]}}